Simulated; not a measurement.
{"formula": "PbAlF5", "space_group": "I4/m", "property": "electric field gradients and quadrupole couplings", "method": {"name": "r²SCAN", "program": "dft", "known_error": "In our tests on 74 crystals, 83 quadrupole couplings of various elements lay typically 10% from the measured ones, and within 25% four times in five, though small ones can be far off."}, "notes": ["The gradients are for atoms at rest. Vzz is the tensor's principal value of largest size. A coupling is the size of eQVzz/h, for the isotope's tabulated quadrupole moment Q (Stone, IAEA, INDC(NDS)-0833, 2021). A site's number counts its element's sites in the structure's order.", "Spin–orbit coupling is left out, which can move the gradients at and beside Pb. In our tests it moved some heavy elements' by next to nothing, and Bi's in Bi₂Se₃ by over half.", "We haven't compared a gradient at Pb1 and Pb2 with measurement, so the known error doesn't cover it.", "The remaining notes are on the crystal's structure and ground state.", "Without spin–orbit coupling, the gap in r²SCAN of a halide of Tl or Pb is typically about 10% too narrow.", "With spin–orbit coupling a gap in r²SCAN is usually too narrow, so it needn't be nearer the real one than the gap without."], "caution": "Some of these results are doubtful; see the notes after them.", "structure": {"cell": {"a": 14.258, "c": 7.193}, "sites": [["Pb", "8h", 0.0514, 0.2239, 0], ["Pb", "8h", 0.2602, 0.4255, 0], ["Al", "4c", 0, 0.5, 0], ["Al", "4e", 0, 0, 0.252], ["Al", "8h", 0.1807, 0.6633, 0], ["F", "2a", 0, 0, 0], ["F", "2b", 0, 0, 0.5], ["F", "4d", 0, 0.5, 0.25], ["F", "8h", 0.0631, 0.3894, 0], ["F", "8h", 0.1134, 0.5528, 0], ["F", "8h", 0.2331, 0.2533, 0], ["F", "16i", 0.0468, 0.8836, 0.2463], ["F", "16i", 0.1004, 0.7084, 0.1717], ["F", "16i", 0.107, 0.2468, 0.3273]], "relaxed_in": "r²SCAN", "starting_structure": "a calculated one from the Materials Cloud three-dimensional crystals database, as copied in the data set Massive Atomic Diversity"}, "values": {"sites": {"Pb1": {"Vzz_1e21_V_per_m2": 7.96, "asymmetry": 0.14}, "Pb2": {"Vzz_1e21_V_per_m2": 12.8, "asymmetry": 0.74}, "Al1": {"Vzz_1e21_V_per_m2": -0.48, "asymmetry": 0.57, "Vzz_axis": "at right angles to c", "isotope": "27Al", "quadrupole_coupling_size_MHz": 1.69, "highest_NQR_line_MHz": 0.479}, "Al2": {"Vzz_1e21_V_per_m2": 1.56, "asymmetry": 0.0, "Vzz_axis": "along c (towards a neighbouring F)", "isotope": "27Al", "quadrupole_coupling_size_MHz": 5.53, "highest_NQR_line_MHz": 1.66}, "Al3": {"Vzz_1e21_V_per_m2": 0.89, "asymmetry": 0.47, "Vzz_axis": "at right angles to c (towards a neighbouring F)", "isotope": "27Al", "quadrupole_coupling_size_MHz": 3.15, "highest_NQR_line_MHz": 0.909}, "F1": {"Vzz_1e21_V_per_m2": 10.4, "asymmetry": 0.0}, "F2": {"Vzz_1e21_V_per_m2": 10.8, "asymmetry": 0.0}, "F3": {"Vzz_1e21_V_per_m2": 12.5, "asymmetry": 0.0}, "F4": {"Vzz_1e21_V_per_m2": 8.45, "asymmetry": 0.55}, "F5": {"Vzz_1e21_V_per_m2": 9.24, "asymmetry": 0.57}, "F6": {"Vzz_1e21_V_per_m2": -6.69, "asymmetry": 0.95}, "F7": {"Vzz_1e21_V_per_m2": 5.43, "asymmetry": 0.63}, "F8": {"Vzz_1e21_V_per_m2": 7.04, "asymmetry": 0.64}, "F9": {"Vzz_1e21_V_per_m2": 7.07, "asymmetry": 0.15}}}, "ground_state": {"method": "r²SCAN", "program": "dft", "energy_above_hull_meV_per_atom": 5, "magnetic_order": "none"}, "notes_on_the_results": {"notes": ["By Löwdin's projections, Al1's p orbital along the axis of Vzz holds 0.37 electrons, and the two across it 0.35 each on average; Al2's p orbital along the axis of Vzz holds 0.37 electrons, and the two across it 0.39 each on average; Al3's p orbital along the axis of Vzz holds 0.37 electrons, and the two across it 0.38 each on average. These counts move charge from anions to cations, so they compare only between sites with like neighbours, and to about 0.03 electron. In our tests an imbalance of under 0.2 electron followed the gradient poorly.", "Where the asymmetry is near 1, Vzz's sign and axis say little.", "The remaining notes are on the crystal's structure and ground state.", "The ground state's band edges weren't searched for again with spin–orbit coupling, so its gap with that may be too wide."]}, "run_times": {"this_property": ["r²SCAN single point with electric field gradients (56 atoms, 81 k-points): 27 s on 16 vCPUs (Intel Xeon).", "r²SCAN single point (56 atoms, 81 k-points): 42 s on 16 vCPUs (Intel Xeon).", "Together these used 18 vCPU-minutes."]}}